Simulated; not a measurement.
{"series": "A molecule breaks one of a surface atom's bonds (the etchant: Cl₂; the proton's relay: none; the surface: Si(100)-(2×1), with one Cl on each dimer atom; the site: 1; the atom's end groups at first: Cl; the atom's replaced neighbours: 2 Ge; the kind of bond: one to the solid; the earlier steps' gas: Cl₂)", "what_changes": "the number of earlier steps on that atom, and where an atom has unlike bonds the one that breaks", "about": "These values are gathered from the members' own records, and the series may have further members that aren't given here. A pair of members is compared in the methods that have both. The methods disagree on it if two put it in opposite orders, each by more than any stated margin, and it's otherwise too close to tell if one is within that margin. Signs are counted likewise. A percentage is null where the mean size is within the margin. Agreement between methods doesn't show that they're right.", "quantities": [{"quantity": "the adsorption energy, in eV", "methods_and_checks": [{"for": ["0, (*Ge)₂(*SiCl)SiCl, bond to *SiCl (a dimer bond)"], "about": "Plane-wave PAW DFT on slabs in the DFT code, with no zero-point terms. A learned potential proposed the structures, r²SCAN+rVV10 converged them, and any other method is a single point on those. Where 17 saddles from the same search were set against experiments, mostly for small molecules on silicon and metals, r²SCAN+rVV10's energy from the gas was off by 0.38 eV on average (70% of their mean size), and too low in 16. Against seven measured activation energies of eliminations from silanes, halodisilanes and germanes in the gas, r²SCAN+rVV10 with zero-point terms was off by 0.18 eV on average (8%), and missed our mark on the changes between like reactions (0.28 eV off, or about 100% of their mean size). On those molecules ωB97M-V (7%) and CCSD(T) (5%) met our marks. The highest step of one atom's removal didn't predict the measured activation energies of eight whole etches of Si and SiO₂, and missed our mark. Three of those, all by halogens or their atoms, had a stage for which no path to a stable product was found, and the other five were off by 0.8 eV on average (about 80%). RPBE has no dispersion term, so can put a state that dispersion binds, as it does a large adsorbed molecule, far too high. The methods' agreement is therefore also counted without it."}, {"for": ["1, (*Ge)₂SiCl₂, bond to *Ge (a back bond)"], "about": "Plane-wave PAW DFT on slabs in the DFT code, with no zero-point terms. A learned potential proposed the structures, r²SCAN+rVV10 converged them, and any other method is a single point on those. Where 17 saddles from the same search were set against experiments, mostly for small molecules on silicon and metals, r²SCAN+rVV10's energy from the gas was off by 0.38 eV on average (70% of their mean size), and too low in 16. Against seven measured activation energies of eliminations from silanes, halodisilanes and germanes in the gas, r²SCAN+rVV10 with zero-point terms was off by 0.18 eV on average (8%), and missed our mark on the changes between like reactions (0.28 eV off, or about 100% of their mean size). On those molecules ωB97M-V (7%) and CCSD(T) (5%) met our marks. The highest step of one atom's removal didn't predict the measured activation energies of eight whole etches of Si and SiO₂, and missed our mark. Three of those, all by halogens or their atoms, had a stage for which no path to a stable product was found, and the other five were off by 0.8 eV on average (about 80%). RPBE has no dispersion term, so can put a state that dispersion binds, as it does a large adsorbed molecule, far too high. The methods' agreement is therefore also counted without it. A value “on a cluster” is a hybrid's on the slab, corrected to the named method on a cluster that is cut from it, and so isn't independent of that hybrid's."}], "members": [{"member": "0, (*Ge)₂(*SiCl)SiCl, bond to *SiCl (a dimer bond)", "note": "Its own record lists a doubt. A search for the etchant's first reaction there has a record of its own.", "r²SCAN+rVV10": -0.18, "HSE06-D3(BJ)": -0.19, "rev-vdW-DF2": -0.16, "RPBE": 0.11, "ωB97M-V": -0.17}, {"member": "1, (*Ge)₂SiCl₂, bond to *Ge (a back bond)", "note": "Its own record lists a doubt. Its layer is crowded, and the value includes that strain or its relief.", "r²SCAN+rVV10": -0.17, "CCSD(T) on a cluster": -0.18, "HSE06-D3(BJ)": -0.19, "rev-vdW-DF2": -0.15, "RPBE": 0.11, "ωB97M-V": -0.18}], "agreement": {"margin": 0.03, "all methods but RPBE and CCSD(T) on a cluster": {"on_each_member's_sign": {"agree": 2, "disagree": 0}, "on_each_pair's_order": {"agree": 0, "disagree": 0, "too_close_to_tell": 1}}, "all methods": {"on_each_member's_sign": {"agree": 0, "disagree": 2}, "on_each_pair's_order": {"agree": 0, "disagree": 0, "too_close_to_tell": 1}}, "HSE06-D3(BJ) against r²SCAN+rVV10": {"on_each_member's_sign": {"agree": 2, "disagree": 0}, "on_each_pair's_order": {"agree": 0, "disagree": 0, "too_close_to_tell": 1}, "mean_difference": -0.015, "mean_absolute_difference_as_percent_of_the_mean_size": 8.6, "mean_absolute_difference_in_changes_between_members_as_percent_of_their_mean_size": null}, "rev-vdW-DF2 against r²SCAN+rVV10": {"on_each_member's_sign": {"agree": 2, "disagree": 0}, "on_each_pair's_order": {"agree": 0, "disagree": 0, "too_close_to_tell": 1}, "mean_difference": 0.02, "mean_absolute_difference_as_percent_of_the_mean_size": 11.4, "mean_absolute_difference_in_changes_between_members_as_percent_of_their_mean_size": null}, "ωB97M-V against r²SCAN+rVV10": {"on_each_member's_sign": {"agree": 2, "disagree": 0}, "on_each_pair's_order": {"agree": 0, "disagree": 0, "too_close_to_tell": 1}, "mean_difference": 0.0, "mean_absolute_difference_as_percent_of_the_mean_size": 5.7, "mean_absolute_difference_in_changes_between_members_as_percent_of_their_mean_size": null}, "RPBE against r²SCAN+rVV10": {"on_each_member's_sign": {"agree": 0, "disagree": 2}, "on_each_pair's_order": {"agree": 0, "disagree": 0, "too_close_to_tell": 1}, "mean_difference": 0.285, "mean_absolute_difference_as_percent_of_the_mean_size": 162.9, "mean_absolute_difference_in_changes_between_members_as_percent_of_their_mean_size": null}}}, {"quantity": "the reaction energy, in eV", "methods_and_checks": [{"for": ["0, (*Ge)₂(*SiCl)SiCl, bond to *SiCl (a dimer bond)", "2, (*Ge)SiCl₃, bond to *Ge (a back bond)"], "about": "Plane-wave PAW DFT on slabs in the DFT code, with no zero-point terms. A learned potential proposed the structures, r²SCAN+rVV10 converged them, and any other method is a single point on those. Where 17 saddles from the same search were set against experiments, mostly for small molecules on silicon and metals, r²SCAN+rVV10's energy from the gas was off by 0.38 eV on average (70% of their mean size), and too low in 16. Against seven measured activation energies of eliminations from silanes, halodisilanes and germanes in the gas, r²SCAN+rVV10 with zero-point terms was off by 0.18 eV on average (8%), and missed our mark on the changes between like reactions (0.28 eV off, or about 100% of their mean size). On those molecules ωB97M-V (7%) and CCSD(T) (5%) met our marks. The highest step of one atom's removal didn't predict the measured activation energies of eight whole etches of Si and SiO₂, and missed our mark. Three of those, all by halogens or their atoms, had a stage for which no path to a stable product was found, and the other five were off by 0.8 eV on average (about 80%). RPBE has no dispersion term, so can put a state that dispersion binds, as it does a large adsorbed molecule, far too high. The methods' agreement is therefore also counted without it."}, {"for": ["1, (*Ge)₂SiCl₂, bond to *Ge (a back bond)"], "about": "Plane-wave PAW DFT on slabs in the DFT code, with no zero-point terms. A learned potential proposed the structures, r²SCAN+rVV10 converged them, and any other method is a single point on those. Where 17 saddles from the same search were set against experiments, mostly for small molecules on silicon and metals, r²SCAN+rVV10's energy from the gas was off by 0.38 eV on average (70% of their mean size), and too low in 16. Against seven measured activation energies of eliminations from silanes, halodisilanes and germanes in the gas, r²SCAN+rVV10 with zero-point terms was off by 0.18 eV on average (8%), and missed our mark on the changes between like reactions (0.28 eV off, or about 100% of their mean size). On those molecules ωB97M-V (7%) and CCSD(T) (5%) met our marks. The highest step of one atom's removal didn't predict the measured activation energies of eight whole etches of Si and SiO₂, and missed our mark. Three of those, all by halogens or their atoms, had a stage for which no path to a stable product was found, and the other five were off by 0.8 eV on average (about 80%). RPBE has no dispersion term, so can put a state that dispersion binds, as it does a large adsorbed molecule, far too high. The methods' agreement is therefore also counted without it. A value “on a cluster” is a hybrid's on the slab, corrected to the named method on a cluster that is cut from it, and so isn't independent of that hybrid's."}], "members": [{"member": "0, (*Ge)₂(*SiCl)SiCl, bond to *SiCl (a dimer bond)", "note": "Its own record lists a doubt. A search for the etchant's first reaction there has a record of its own.", "r²SCAN+rVV10": -1.65, "HSE06-D3(BJ)": -1.56, "rev-vdW-DF2": -1.47, "RPBE": -0.02, "ωB97M-V": -1.83}, {"member": "1, (*Ge)₂SiCl₂, bond to *Ge (a back bond)", "note": "Its own record lists a doubt. Its layer is crowded, and the value includes that strain or its relief.", "r²SCAN+rVV10": -2.59, "CCSD(T) on a cluster": -2.5, "HSE06-D3(BJ)": -2.46, "rev-vdW-DF2": -2.36, "RPBE": -1.37, "ωB97M-V": -2.65}, {"member": "2, (*Ge)SiCl₃, bond to *Ge (a back bond)", "note": "Its own record lists a doubt. A search for the etchant's first reaction there has a record of its own. Earlier steps left its group in a pit, and the value includes the relief of any strain there. Its layer is crowded, and the value includes that strain or its relief.", "r²SCAN+rVV10": -4.07, "HSE06-D3(BJ)": -3.74, "rev-vdW-DF2": -3.67, "RPBE": -4.79, "ωB97M-V": -3.82}], "agreement": {"margin": 0.03, "all methods but RPBE and CCSD(T) on a cluster": {"on_each_member's_sign": {"agree": 3, "disagree": 0}, "on_each_pair's_order": {"agree": 3, "disagree": 0}}, "all methods": {"on_each_member's_sign": {"agree": 2, "disagree": 0, "too_close_to_tell": 1}, "on_each_pair's_order": {"agree": 3, "disagree": 0}}, "HSE06-D3(BJ) against r²SCAN+rVV10": {"on_each_member's_sign": {"agree": 3, "disagree": 0}, "on_each_pair's_order": {"agree": 3, "disagree": 0}, "mean_difference": 0.183, "mean_absolute_difference_as_percent_of_the_mean_size": 6.6, "mean_absolute_difference_in_changes_between_members_as_percent_of_their_mean_size": 9.9}, "rev-vdW-DF2 against r²SCAN+rVV10": {"on_each_member's_sign": {"agree": 3, "disagree": 0}, "on_each_pair's_order": {"agree": 3, "disagree": 0}, "mean_difference": 0.27, "mean_absolute_difference_as_percent_of_the_mean_size": 9.7, "mean_absolute_difference_in_changes_between_members_as_percent_of_their_mean_size": 9.1}, "ωB97M-V against r²SCAN+rVV10": {"on_each_member's_sign": {"agree": 3, "disagree": 0}, "on_each_pair's_order": {"agree": 3, "disagree": 0}, "mean_difference": 0.00333, "mean_absolute_difference_as_percent_of_the_mean_size": 5.9, "mean_absolute_difference_in_changes_between_members_as_percent_of_their_mean_size": 17.8}, "RPBE against r²SCAN+rVV10": {"on_each_member's_sign": {"agree": 2, "disagree": 0, "too_close_to_tell": 1}, "on_each_pair's_order": {"agree": 3, "disagree": 0}, "mean_difference": 0.71, "mean_absolute_difference_as_percent_of_the_mean_size": 43.0, "mean_absolute_difference_in_changes_between_members_as_percent_of_their_mean_size": 97.1}}}]}